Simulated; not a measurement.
{"formula": "Li4Al3Si3O12Cl", "space_group": "P-43n", "property": "piezoelectric response", "method": {"name": "r²SCAN, from the Berry phases and stresses of strained cells, the Born charges and the vibrations at Γ, at 0 K", "program": "dft", "known_error": "In our tests of r²SCAN on three crystals like wurtzite, d₃₃ was 2 to 20% from the measured one, and a soft crystal's coefficients, or those whose electrons' and atoms' parts largely cancel, can be much further off."}, "notes": ["The coefficients are the independent ones of one domain, in Voigt's notation, with x along a and y in the plane of a and b. e is for a held strain, and d for a free crystal. Both change sign in the inverted crystal.", "The remaining notes are on the crystal's structure and ground state.", "The gap in r²SCAN is typically 20 to 30% too narrow, by our tests."], "values": {"largest_longitudinal_e_C_per_m2": 0.24, "largest_longitudinal_d_pC_per_N": 2.6, "largest_shear_d_pC_per_N": 4.5, "size_of_hydrostatic_d_pC_per_N": 0.0, "largest_longitudinal_g_mV_m_per_N": 56.0, "largest_thickness_coupling_k2_percent": 1.0, "largest_shear_thickness_coupling_k2_percent": 2.0, "largest_clamped_film_e31f_C_per_m2": 0.21, "largest_harvesting_figure_GPa": 0.94, "e_C_per_m2": {"e14": 0.21}, "d_pC_per_N": {"d14": 4.5}, "elastic_constants_GPa": {"C11": 92.8, "C12": 41.6, "C44": 46.1}}, "structure": {"cell": {"a": 8.425}, "sites": [["Li", "8e", 0.1743, 0.1743, 0.1743], ["Al", "6c", 0.25, 0.5, 0], ["Si", "6d", 0.25, 0, 0.5], ["O", "24i", 0.0927, 0.3683, 0.6433], ["Cl", "2a", 0, 0, 0]], "relaxed_in": "r²SCAN", "starting_structure": "a calculated one from the Materials Project"}, "ground_state": {"method": "r²SCAN", "program": "dft", "energy_above_hull_meV_per_atom": 5, "magnetic_order": "none"}, "notes_on_the_results": {"notes": ["The longitudinal e is largest in size along [111], at +0.24 C/m². Of that, −0.21 comes from the electrons with the atoms held, and +0.45 from the atoms' shifts, to which the vibration at 941 cm⁻¹ (67% O and 31% Si, by kinetic energy) gives +0.33.", "A plate's most nearly longitudinal thickness vibration has a coupling k² of up to 1.0%, with the plate's normal along [111]. Along it, the static permittivity with the cell held is 5.1, and the stiffness against stretching is 120 GPa. A shear thickness vibration's k² is up to 2.0%, with the normal along [110]. Its motion is along (x, y, z) = (0.00, 0.00, 1.00), with an e of 0.21 C/m² in size and a stiffness at zero field of 46.1 GPa. The static permittivity along that normal is 5.1.", "In a film that its substrate holds in the plane, the transverse coefficient e₃₁,f, which is the charge on its faces for a stretch in the plane, is up to 0.21 C/m² in size, with the film's normal along [001]. With that normal, e₃₁,f is −0.21 C/m² for a stretch along (x, y, z) = (0.71, −0.71, 0.00), against +0.21 for one across that. Of the −0.21, +0.18 comes from the electrons with the atoms held, and −0.39 from the atoms' shifts, to which the vibration at 941 cm⁻¹ (67% O and 31% Si, by kinetic energy) gives −0.29. The harvesting figure e₃₁,f²/ε is up to 0.94 GPa, with the normal along [001], where the film's relative permittivity is 5.1.", "In size, the largest longitudinal d is 2.6 pC/N, along [111]. The largest voltage coefficient g of a plate with electrodes on its faces, which is d over the free crystal's permittivity, both along its normal, is 56.0 mV m/N, along [111]. The largest shear coefficient of any cut is 4.5 pC/N in size, with the field along [001], and the shear in the plane normal to the field. The crystal isn't polar, so an equal pressure on all sides gives no polarisation."]}, "run_times": {"this_property": ["r²SCAN DFPT Γ-point phonons, permittivity and Born charges with their ground state (46 atoms, 3×3×3 k-mesh, further k-points of its own for the field's response): 85 s on 16 vCPUs (AMD EPYC).", "r²SCAN single point with Berry-phase polarisation, 3 runs (46 atoms, 3×3×3 k-mesh): 20 to 45 s each on 4 vCPUs (AMD EPYC), summing to 1.7 min.", "Together these used 29 vCPU-minutes."]}}